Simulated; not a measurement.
{"formula": "CoSnF4", "space_group": "C2", "property": "refractive index and optical absorption", "method": {"name": "r²SCAN+U by independent particles, moved to HSE06's gap, without excitons, local fields, phonons or spin–orbit coupling", "program": "dft", "known_error": "We have no test on magnets, and in our tests on 54 other crystals with direct gaps over 1.2 eV, it missed the refractive index measured below the gap by 3% on average."}, "notes": ["In a magnet one shift for all transitions is crude, and those within an ion's own shell, which colour many such crystals, are missing. Local fields would lower the index and the absorption most for light polarised perpendicular to its layers. In our tests on four layered semiconductors, that index less the one within the layers was 0.2 to 0.6 too high, so a large birefringence may be half the real one, and a small one many times too small or of the wrong sign.", "The onsets share the error of HSE06's gap. In our tests on 44 magnetic insulators of 3d metals, HSE06 missed the measured gap, mostly an edge of absorption, by 0.7 eV on average, and was usually too wide.", "Coordinates of k are in the reciprocal axes of the conventional cell.", "The remaining notes are on the crystal's structure and ground state.", "In our tests on five chlorides and bromides, the gap in r²SCAN with a U was up to 1.5 eV too narrow. We have tested no fluoride, whose gap may be several eV too narrow.", "r²SCAN+U can choose the wrong magnetic order, or give one to a crystal that really has none."], "structure": {"cell": {"a": 13.467, "b": 5.591, "c": 4.905, "beta": 108.38}, "sites": [["Co", "2a", 0, 0, 0], ["Co", "2b", 0, 0.4687, 0.5], ["Sn", "4c", 0.2103, 0.6268, 0.2298], ["F", "4c", 0.0582, 0.7259, 0.2908], ["F", "4c", 0.0651, 0.2404, 0.2975], ["F", "4c", 0.1402, 0.4608, 0.8345], ["F", "4c", 0.1533, 0.9355, 0.9776]], "relaxed_in": "r²SCAN+U (U = 2.3 eV on Co)", "starting_structure": "a calculated one from the Alexandria database"}, "values": {"refractive_index_at_long_wavelengths": 1.75, "electronic_permittivity": 3.07, "refractive_index_at_589_nm": 1.8, "refractive_index_at_589_nm_by_polarisation": {"nearly perpendicular to the bc plane": 1.73, "at 3° from c": 1.78, "along b": 1.87}, "birefringence_at_long_wavelengths": 0.106, "birefringence_at_589_nm": 0.139, "abbe_number": 22, "onset_of_direct_absorption_at_1_per_μm_eV": 4.33, "onset_above_band_gap_eV": 0.14, "onset_of_direct_absorption_at_10_per_μm_eV": 4.42, "direct_absorption_at_589_nm_per_μm": 0, "efficiency_of_an_ideal_solar_cell_0.5_μm_thick_by_direct_absorption_percent": 0.0}, "ground_state": {"method": "r²SCAN+U", "program": "dft", "energy_above_hull_meV_per_atom": 48, "magnetic_order": "ferrimagnetic"}, "notes_on_the_results": {"notes": ["Every transition is moved up by 0.69 eV, which makes the least direct gap 4.29 eV, as in HSE06. The band gap in HSE06 is 4.19 eV, and without a phonon or the flip of a spin nothing is absorbed between the two.", "The transition across r²SCAN+U's least direct gap, at a point near k = (0.64, 0.35, −0.49), is weak: its Kane energy 2|p|²/m is 0.09 eV, as a mean over polarisations. The first transition at that point whose mean Kane energy is 1 eV or more lies 0.86 eV higher.", "Some polarisation reaches 1 per μm at 4.31 eV, and at 4.43 eV all of them do, a spread of 0.12 eV. The first polarisation lies along b and the last at 5° from a, 90° apart.", "Up to 11 eV, the mean ε₂, smoothed by 0.1 eV, has peaks of 3.2 at 5.2 eV, 2.9 at 6.9 eV and 2.9 at 7.8 eV.", "The remaining notes are on the crystal's structure and ground state.", "Its opposed Co moments are equal, as in an antiferromagnet, and it counts as ferrimagnetic only because no symmetry relates their sites."]}, "run_times": {"this_property": ["HSE06 single point with band energies (12 atoms, 32 k-points, bands at 5 k-points, spin-polarised): 47 s on 16 vCPUs (AMD EPYC).", "r²SCAN+U single point with independent-particle optics (12 atoms, 240 k-points, 120-point k-mesh for the optics, 107 bands, k·p interpolation between the k-points, spin-polarised): 39 s on 16 vCPUs (AMD EPYC).", "r²SCAN+U single point with independent-particle optics (12 atoms, 240 k-points, 1 k-point for the optics, 32 empty bands, spin-polarised): 74 s on 16 vCPUs (AMD EPYC).", "Together these used 43 vCPU-minutes."]}}